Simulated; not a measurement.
{"formula": "V6AlSb", "space_group": "Amm2", "property": "electric field gradients and quadrupole couplings", "method": {"name": "r²SCAN", "program": "dft", "known_error": "In our tests on 74 crystals, none a known magnet or with a U, 83 quadrupole couplings lay typically 10% from the measured ones, but small ones can be far off, and in four salts with nearly degenerate d orbitals Fe's Mössbauer splittings were mostly 1.6 to 3 times too large."}, "notes": ["The gradients are for atoms at rest. Vzz is the tensor's principal value of largest size. A coupling is the size of eQVzz/h, for the isotope's tabulated quadrupole moment Q (Stone, IAEA, INDC(NDS)-0833, 2021). A site's number counts its element's sites in the structure's order.", "Spin–orbit coupling is left out, which can move the gradients at and beside Sb. In our tests it moved some heavy elements' by next to nothing, and Bi's in Bi₂Se₃ by over half.", "The gradients are those of the magnetic state, whose order, uneven filling of the orbitals or slight distortion can give a site a gradient or an asymmetry that the structure's symmetry forbids. Where it makes a site's atoms differ, the largest is given. An NQR line leaves out the hyperfine field of that order, which would split it."], "caution": "Some of these results are doubtful; see the notes after them.", "values": {"sites": {"V1": {"Vzz_1e21_V_per_m2": 1.22, "asymmetry": 0.9, "isotope": "51V", "quadrupole_coupling_size_MHz": 1.53, "highest_NQR_line_MHz": 0.3}, "V2": {"Vzz_1e21_V_per_m2": 4.58, "asymmetry": 0.73, "isotope": "51V", "quadrupole_coupling_size_MHz": 5.76, "highest_NQR_line_MHz": 1.16}, "V3": {"Vzz_1e21_V_per_m2": 2.35, "asymmetry": 0.76, "isotope": "51V", "quadrupole_coupling_size_MHz": 2.96, "highest_NQR_line_MHz": 0.596}, "V4": {"Vzz_1e21_V_per_m2": 4.63, "asymmetry": 0.38, "isotope": "51V", "quadrupole_coupling_size_MHz": 5.82, "highest_NQR_line_MHz": 1.23}, "Al": {"Vzz_1e21_V_per_m2": 0.58, "asymmetry": 0.24, "isotope": "27Al", "quadrupole_coupling_size_MHz": 2.07, "highest_NQR_line_MHz": 0.614}, "Sb": {"Vzz_1e21_V_per_m2": 2.37, "asymmetry": 0.1, "Vzz_axis": "along b (towards a neighbouring V)", "isotope": "121Sb", "quadrupole_coupling_size_MHz": 31.1, "highest_NQR_line_MHz": 9.31}}}, "structure": {"cell": {"a": 4.36, "b": 5.878, "c": 9.014}, "sites": [["V", "2a", 0, 0, 0], ["V", "2b", 0.5, 0, 0.2641], ["V", "4d", 0, 0.23, 0.2309], ["V", "4e", 0.5, 0.2486, 0.0308], ["Al", "2a", 0, 0, 0.4788], ["Sb", "2b", 0.5, 0, 0.7845]], "relaxed_in": "r²SCAN", "starting_structure": "a calculated one from the Alexandria database"}, "ground_state": {"method": "r²SCAN", "program": "dft", "energy_above_hull_meV_per_atom": 93, "magnetic_order": "ferrimagnetic", "kind_of_order_is_decided_in_this_method": false}, "notes_on_the_results": {"notes": ["By Löwdin's projections, Sb's p orbital along the axis of Vzz holds 1.25 electrons, and the two across it 1.27 each on average. These counts move charge from anions to cations, so they compare only between sites with like neighbours, and to about 0.03 electron. In our tests an imbalance of under 0.2 electron followed the gradient poorly.", "At V1, V2, V3, V4 and Al, a coarser mesh of k-points may change the gradient by up to a quarter, or by 0.04 × 10²¹ V/m² where it is small.", "Where the asymmetry is near 1, Vzz's sign and axis say little.", "The remaining notes are on the crystal's structure and ground state.", "Another structure of this formula, one from the Materials Project in space group Pm-3, lies 30 meV per atom below the crystal.", "The magnetic order is undecided, since the lowest states are too close to rank with confidence. DFT often gives a metal weak moments that the real one lacks, so this one's may not be real."]}, "run_times": {"this_property": ["r²SCAN single point with electric field gradients, 2 runs (8 atoms, spin-polarised): 2.5 min (1,728 k-points) and 6.8 min (3,840 k-points) on 16 vCPUs (Intel Xeon).", "r²SCAN single point (8 atoms, 768 k-points, spin-polarised): 36 s on 16 vCPUs (AMD EPYC).", "Together these used 2.6 vCPU-hours."]}}